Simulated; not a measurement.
{"formula": "Ca3NiAl3Si2", "space_group": "P-62m", "property": "plasma frequency and Fermi velocity", "method": {"name": "r²SCAN", "program": "The DFT code and BoltzTraP2 26.3.1", "known_error": "In our tests on 28 metals, its plasma frequencies missed the measured ones by 13% in the median and were mostly too high, most of all in the magnets Fe and FeSn, at 1.7 and 2.6 times the measured."}, "notes": ["BoltzTraP2 interpolated the bands from 112 irreducible k-points. The sums over the Fermi surface are at 300 K, without spin–orbit coupling. The plasma frequency is Drude's, unscreened. All electrons are taken to have one mean free path λ, which isn't calculated. Correlations that make electrons heavier are left out."], "values": {"plasma_frequency_eV": 3.32, "rms_fermi_velocity_1e5_m_per_s": 4.85, "resistivity_times_mean_free_path_1e-16_ohm_m2": 24.4, "lowest_plasma_frequency_eV": 2.72, "highest_plasma_frequency_eV": 3.58, "resistivity_times_mean_free_path_along_best_axis_1e-16_ohm_m2": 22.5, "resistivity_times_mean_free_path_along_worst_axis_1e-16_ohm_m2": 29.6}, "structure": {"cell": {"a": 6.85, "c": 4.319}, "sites": [["Ca", "3f", 0.4167, 0, 0], ["Ni", "1a", 0, 0, 0], ["Al", "3g", 0.7684, 0, 0.5], ["Si", "2d", "1/3", "2/3", 0.5]], "relaxed_in": "r²SCAN", "starting_structure": "a calculated one from the Alexandria database"}, "ground_state": {"method": "r²SCAN", "program": "dft", "energy_above_hull_meV_per_atom": 68, "magnetic_order": "none"}, "notes_on_the_results": {"notes": ["The plasma frequency is 3.58 eV in the ab plane and 2.72 along c, with a root mean square of 3.32. On their own k-mesh, these sums have 0.35 states per eV and atom at the Fermi level.", "The resistivity times λ is 22.5 × 10⁻¹⁶ Ω m² in the ab plane and 29.6 along c, with a harmonic mean of 24.4."]}, "run_times": {"this_property": ["r²SCAN single point with band energies, 2 runs (9 atoms, 324 k-points): 14 s (bands at 48 k-points) and 17 s (bands at 112 k-points) on 4 vCPUs (AMD EPYC).", "r²SCAN single point with band energies (9 atoms, 324 k-points, bands at 320 k-points): 12 s on 16 vCPUs (AMD EPYC).", "BoltzTraP2, band interpolation and Boltzmann transport, 2 runs (9 atoms, 3 bands): 4 s (112 irreducible k-points) and 5 s (48 irreducible k-points) on 4 vCPUs (AMD EPYC).", "Together these used 5.9 vCPU-minutes."]}}